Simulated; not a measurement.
{"formula": "NiGa2MoO6", "space_group": "C2/c", "property": "effective masses", "method": {"name": "r²SCAN+U without spin–orbit coupling or phonons, as the bare bands' conductivity masses, averaged over each edge's carriers at 300 K", "program": "The DFT code and BoltzTraP2 26.3.1"}, "notes": ["A carrier's mass is the harmonic mean over directions.", "The distance to the next band is the least at one k-point, among the states within 0.1 eV of the edge.", "The masses are averaged over magnetic domains.", "The moments are held in their order, which a real crystal may have lost at 300 K. Another order, even of nearly the same energy, can halve or double a heavy mass.", "These masses can depend strongly on the U, and with the same U two codes differed by a quarter in one of our tests. Real carriers in such a crystal may hop as small polarons, which are left out.", "The remaining notes are on the crystal's structure and ground state.", "The gap in r²SCAN+U may be too narrow, but a U on Mo or W can also open a gap in a crystal that is really a metal.", "r²SCAN+U can choose the wrong magnetic order, or give one to a crystal that really has none."], "caution": "Some of these results are doubtful; see the notes after them.", "structure": {"cell": {"a": 9.694, "b": 8.983, "c": 5.239, "beta": 100.25}, "sites": [["Ni", "4e", 0, 0.0857, 0.25], ["Ga", "8f", 0.1931, 0.4062, 0.3062], ["Mo", "4e", 0, 0.7346, 0.25], ["O", "8f", 0.1101, 0.2534, 0.1059], ["O", "8f", 0.1136, 0.0927, 0.6258], ["O", "8f", 0.1353, 0.4196, 0.6254]], "relaxed_in": "r²SCAN+U (U = 2.4 eV on Ni and 2.7 eV on Mo)", "starting_structure": "a calculated one from the Alexandria database"}, "values": {"electron_mass_mₑ": 14, "electron_masses_by_direction_mₑ": {"at 6° from the normal to the ab plane": 7.3, "at 6° from a": 21, "along b": 28}, "electron_density_of_states_mass_mₑ": 10, "effective_density_of_conduction_states_at_300_K_per_cm3": 8.5e+20, "distance_to_the_next_conduction_band_of_its_spin_eV": 0.0, "hole_mass_mₑ": 17, "hole_masses_by_direction_mₑ": {"at 18° from [101]": 11, "along b": 22, "at 16° from [10−1]": 23}, "hole_density_of_states_mass_mₑ": 11, "effective_density_of_valence_states_at_300_K_per_cm3": 9.6e+20, "distance_to_the_next_valence_band_of_its_spin_eV": 0.01}, "ground_state": {"method": "r²SCAN+U", "program": "dft", "energy_above_hull_meV_per_atom": 62, "magnetic_order": "antiferromagnetic", "kind_of_order_is_decided_in_this_method": false}, "notes_on_the_results": {"notes": ["The magnetic cell is twice as large as the crystal's primitive cell. That folds the bands, so the next band can be the same one, brought from another wavevector.", "The remaining notes are on the crystal's structure and ground state.", "The magnetic order is undecided, since the lowest states are too close to rank with confidence.", "In rougher runs, whose k-points may differ, another magnetic order lies only 0.7 meV per Ni or Mo atom above the one that is given, and has a gap in r²SCAN+U that is about 0.3 eV narrower.", "In its magnetic order, a distortion strains the crystal by up to 0.3% and shifts atoms by up to 0.01 Å, which is averaged out in the structure that is given."], "on_the_method": {"known_error": "We have no test on magnets or on bands as narrow as its electrons' and holes', whose masses depend strongly on the functional and the U, and whose real carriers often hop as small polarons."}}, "run_times": {"this_property": ["r²SCAN+U single point with band energies, 5 runs (40 atoms, 128 k-points, spin-polarised): from 62 s (bands at 1 k-point) to 5.9 min (bands at 320 k-points) on 16 vCPUs (AMD EPYC), summing to 18 min.", "BoltzTraP2, band interpolation and Boltzmann transport (40 atoms, 10 bands, 318 irreducible k-points): 5 s on 4 vCPUs (Intel Xeon).", "Together these used 4.8 vCPU-hours."]}}